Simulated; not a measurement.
{"formula": "Y2ZrIr3", "space_group": "P-3m1", "property": "orbital make-up of the electronic states", "method": {"name": "r²SCAN, with Löwdin's projections of the states", "program": "our DFT code", "known_error": "In our tests on 61 crystals, our DFT code and VASP agreed within 0.05 eV on a centre and 1 point on a share nine times in ten, but another choice of orbitals often changes a share by 10 to 60% of itself, and typically moves a centre by 0.1 eV, or by 0.3 for an early metal's d and 0.7 for a metal's p."}, "notes": ["Our DFT code projects the states on free atoms' orbitals, made orthogonal by Löwdin's method, and our own script averages over energy, so counts and shares are approximate.", "A shell's centre is the mean energy of the middle 80% of its filled states, over all its element's atoms, and its marks are the means around their 10% and 90% points. Its count includes its share of the bonds, so a formally empty shell has one too.", "Energies are from the Fermi level, and states are counted down to −12 eV, or −17 for Y 4d and Zr 4d. A shell may have gaps between its marks, so its centre is a mean and needn't be a level. Weight in a distant band can pull a mark far out, and the centre too.", "Densities of states are of both spins, and are converged to about 5%, except beside narrow peaks and in dips. Those at the Fermi level are averaged over about 0.1 eV, so beside a steep edge they take in its tail.", "The rest of the states lies in shells that aren't named, such as most elements' outer s, or in no orbital, as between the atoms. Most metals' empty p shells aren't projected on, so their neighbours' counts and shares take in part of that weight.", "The d shell of Y is wide enough to take in part of the neighbours' states, so its weight in the filled states and at the Fermi level can be too high.", "These states are calculated without spin–orbit coupling, which would split Ir 5d."], "caution": "The crystal's structure or ground state is in some doubt; see the notes after the results.", "structure": {"cell": {"a": 4.753, "c": 5.909}, "sites": [["Y", "2d", "1/3", "2/3", 0.3378], ["Zr", "1a", 0, 0, 0], ["Ir", "1b", 0, 0, 0.5], ["Ir", "2d", "1/3", "2/3", 0.8593]], "relaxed_in": "r²SCAN", "starting_structure": "a calculated one from the Alexandria database"}, "values": {"filled_shells": {"Y 4d": {"electrons_per_atom": 2.1, "centre_eV": -3.22, "lower_mark_eV": -5.0, "upper_mark_eV": -1.3}, "Zr 4d": {"electrons_per_atom": 2.8, "centre_eV": -3.2, "lower_mark_eV": -4.9, "upper_mark_eV": -1.1}, "Ir 5d": {"electrons_per_atom": 8.1, "centre_eV": -2.91, "lower_mark_eV": -4.3, "upper_mark_eV": -1.5}}, "states_at_the_fermi_level_per_eV_per_atom": 0.56, "mean_states_per_eV_per_atom_in_ranges_from_the_fermi_level": {"−1.5 to 0 eV": 0.41, "−0.3 to 0 eV": 0.53, "0 to 0.3 eV": 0.59, "0 to 1.5 eV": 0.75}, "shares_at_the_fermi_level_percent": {"Ir 5d": 59, "Y 4d": 12, "Zr 4d": 11, "the rest": 17}, "states_at_the_fermi_level_per_eV_per_atom_of_its_element": {"Y 4d": 0.21, "Zr 4d": 0.39, "Ir 5d": 0.67}}, "ground_state": {"method": "r²SCAN", "program": "our DFT code", "energy_above_hull_meV_per_atom": 65, "magnetic_order": "none"}, "notes_on_the_results": {"notes": ["Within 1.5 eV of the Fermi level the density of states, per eV and atom and averaged over about 0.1 eV, is highest (1.01) at the upper end of that range. Within 1.5 eV of the Fermi level it is lowest (0.23) at −0.55 eV.", "The remaining notes are on the crystal's structure and ground state.", "The crystal lies 65 meV per atom above another structure of this formula, one built by analogy with a form of Y₂MnIr₃, in space group P6_3/mmc."]}, "run_times": {"this_property": ["Our DFT code, r²SCAN single point with density of states (6 atoms, 486 k-points, 2,816-point k-mesh for the density of states): 16 s on 16 vCPUs (Intel Xeon)."]}}